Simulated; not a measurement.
{"formula": "Au4InGa2", "space_group": "R-3m", "property": "Mössbauer parameters", "of": {"nucleus": "197Au"}, "method": {"name": "r²SCAN", "program": "dft", "known_error": "Those of linear gold(I) were 11 to 38% too small, and those of square-planar gold(III) up to 1.9 mm/s off, most of all where the measured one is near zero."}, "notes": ["Spin–orbit coupling is left out, which can move the gradients at and beside Au and In. In our tests it moved some heavy elements' by next to nothing, and Bi's in Bi₂Se₃ by over half.", "The line was fitted to shifts from −1.47 to +2.45 mm/s, so one outside that range may be further off."], "caution": "Some of these results are doubtful; see the notes after them.", "values": {"sites": {"Au1": {"isomer_shift_mm_per_s": null, "quadrupole_splitting_mm_per_s": -0.09, "Vzz_1e21_V_per_m2": -0.89, "asymmetry": 0, "Vzz_axis": "along c (towards a neighbouring Ga)"}, "Au2": {"isomer_shift_mm_per_s": null, "quadrupole_splitting_mm_per_s": 0.51, "Vzz_1e21_V_per_m2": 4.83, "asymmetry": 0, "Vzz_axis": "along c"}}}, "structure": {"cell": {"a": 4.247, "c": 27.454}, "sites": [["Au", "6c", 0, 0, 0.1056], ["Au", "6c", 0, 0, 0.3863], ["In", "3a", 0, 0, 0], ["Ga", "6c", 0, 0, 0.2015]], "relaxed_in": "r²SCAN", "starting_structure": "a calculated one from the Alexandria database"}, "ground_state": {"method": "r²SCAN", "program": "dft", "energy_above_hull_meV_per_atom": 71, "magnetic_order": "none"}, "notes_on_the_results": {"notes": ["The parameters are for atoms at rest. Velocities are for the γ ray of 77.3 keV. The splitting has the sign of eQVzz, for the ground level's tabulated quadrupole moment Q of +547 mb (Stone, IAEA, INDC(NDS)-0833, 2021). A site's number counts its element's sites in the structure's order.", "At Au1 the isomer shift comes out as +4.00 mm/s.", "At Au1, a coarser mesh of k-points changes the quadrupole splitting by 0.01 mm/s.", "At Au2 the isomer shift comes out as +2.70 mm/s.", "By Löwdin's projections in the DFT code, Au1's d orbitals hold 9.58 electrons, and dxy + dx²−y² − (dxz + dyz)/2 − dz² is +0.01, with z along the axis of Vzz; Au2's d orbitals hold 9.70 electrons, and dxy + dx²−y² − (dxz + dyz)/2 − dz² is 0.00, with z along the axis of Vzz. These counts move charge from anions to cations, so they compare only between sites with like neighbours, and to about 0.03 electron. A positive imbalance makes Vzz more positive, but uneven p orbitals, which aren't counted, often outweigh it.", "The isomer shift is against a source in Pt, from the density at the nucleus by a straight line that is fitted to the measured shifts of 12 sites. It misses those by nearly a fifth of their range, so the shift isn't given as a value."]}, "run_times": {"this_property": ["r²SCAN single point with electric field gradients (7 atoms, 3,267 k-points): 85 s on 4 vCPUs (Intel Xeon).", "r²SCAN single point with electric field gradients on a coarser k-mesh as a check (7 atoms, 1,350 k-points): 46 s on 4 vCPUs (Intel Xeon).", "r²SCAN single point (7 atoms, 722 k-points): 20 s on 4 vCPUs (AMD EPYC).", "Together these used 10 vCPU-minutes."]}}